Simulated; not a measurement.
{"formula": "Ta2Mn3Fe", "space_group": "P6_3/mmc", "property": "relaxed structure and formation energy", "method": {"name": "r²SCAN", "program": "dft", "known_error": "On magnetic metals in our tests, it missed measured formation enthalpies by 0.08 eV per atom and volumes by 2% on average. Its competing phases and elements may have used any of our builds. Put on one zero, their energies agreed within 0.13 meV per atom in nine of ten, but about one magnetic run in fifty ended in another state."}, "notes": ["A learned potential took the relaxation's first steps, and DFT finished it. No distortion of lower symmetry was looked for, except any that an order of spins or orbitals brings, so the crystal may be unstable against one.", "In our tests the cohesive energies of 22 transition metals missed by 0.4 eV per atom on average, and a compound carries its elements' errors in proportion.", "The states at the Fermi level are averaged over about 0.1 eV.", "The formation energy is relative to bcc Ta, antiferromagnetic δ-Mn (lower in r²SCAN than its usual form) and ferromagnetic bcc Fe.", "r²SCAN puts the magnetic metals Cr, Fe and Co too low in energy beside many of their compounds, so one that has been made can seem unstable, most of all where that element is among its competing phases. In our tests, the formation energies of CoSb, Co₂P, Zr₂Co, HfCo₂, FeGe, FeSi and Cr₃Si lay about 0.1 to 0.2 eV per atom above measured ones, but those of Pt's alloys with Cr or Fe (CrPt₃, FePt, FePt₃ and Fe₃Pt) lay about as far below.", "A non-collinear magnetic order, of which none was calculated, may be lower.", "r²SCAN can give a metal moments that are too large, or that the real one lacks, and can choose the wrong order."], "caution": "Some of these results are doubtful; see the notes after them.", "structure": {"cell": {"a": 4.877, "c": 7.911}, "sites": [["Ta", "4f", "1/3", "2/3", 0.0657], ["Mn", "6h", 0.8305, 0.661, 0.25], ["Fe", "2a", 0, 0, 0]], "relaxed_in": "r²SCAN", "before_relaxation": {"source": "a guess, made by putting other elements into another crystal's structure, and relaxing or resizing it with learned potentials", "space_group": "P6_3/mmc", "cell": {"a": 4.894, "c": 7.778}, "sites": [["Ta", "4f", "1/3", "2/3", 0.063], ["Mn", "6h", 0.833, 0.666, 0.25], ["Fe", "2a", 0, 0, 0]]}}, "values": {"formation_energy_eV_per_atom": -0.083, "energy_above_hull_meV_per_atom": 24, "cohesive_energy_eV_per_atom": 5.13, "band_gap_eV": 0.0, "states_at_fermi_level_per_eV_per_atom": 0.72, "unenhanced_sommerfeld_coefficient_mJ_per_K2_per_mol_of_atoms": 1.7, "density_g_per_cm3": 11.87, "volume_Å3_per_atom": 13.58, "magnetic_order": "antiferromagnetic", "kind_of_order_is_decided_in_this_method": true, "net_moment_μB_per_formula_unit": 0.0, "formation_energy_with_spin_orbit_eV_per_atom": -0.088, "band_gap_with_spin_orbit_eV": 0.0, "states_at_fermi_level_with_spin_orbit_per_eV_per_atom": 0.73, "dimensions_of_bonding": 3, "is_polar": false, "nearest_neighbours_Å": {"Mn–Mn": 2.4, "Mn–Fe": 2.44, "Ta–Mn": 2.84}, "neighbours": {"Ta": "9 Mn (6 at 2.84 and 3 at 2.85 Å), 3 Fe at 2.86 Å and 4 Ta (1 at 2.92 and 3 at 3.00 Å)", "Mn": "4 Mn (2 at 2.40 and 2 at 2.48 Å), 2 Fe at 2.44 Å and 6 Ta (4 at 2.84 and 2 at 2.85 Å) [icosahedron]", "Fe": "6 Mn at 2.44 Å and 6 Ta at 2.86 Å [icosahedron]"}, "shortest_distances_of_other_pairs_Å": {"Fe–Fe": 3.96}, "lowest_mixture_of_other_formulas": [{"formula": "TaMn2", "space_group": "P6_3/mmc", "share_of_atoms": 0.5, "formation_energy_eV_per_atom": -0.095, "structure_is_from": "the Materials Project"}, {"formula": "TaMn", "space_group": "Pm-3m", "share_of_atoms": 0.25, "formation_energy_eV_per_atom": -0.131, "structure_is_by_analogy": true}, {"formula": "TaMnFe4", "space_group": "F-43m", "share_of_atoms": 0.25, "formation_energy_eV_per_atom": -0.107, "structure_is_from": "Alexandria"}], "energy_above_that_mixture_meV_per_atom": 24}, "notes_on_the_results": {"notes": ["The values with spin–orbit coupling rest on a further run, with no atom moved and the spins started along c. All the others leave it out. The coupling's change in the states at the Fermi level is only rough, above all near a band's edge, since its tetrahedra aren't corrected for the bands' curvature.", "The hull is built from a list of measured and predicted phases of these elements, in the same method. Most of those were relaxed by a learned potential and then loosely by DFT, which in a few left the potential's cell as it was. Where a further search of such a phase's structure and magnetic order ended lower and lowers the hull, that result counts.", "Another structure of this formula, one from Alexandria in space group R-3m, lies 17 meV per atom above the crystal.", "The relaxed crystal is itself among the listed phases, one built by analogy with a form of Nb₂Mn₃Fe.", "In its magnetic order, a distortion strains the crystal by up to 1.1% and shifts atoms by up to 0.04 Å, which is averaged out in the structure that is given."]}, "run_times": {"relaxation_and_ground_state": ["The learned potential PET-OMat, first guess at the structure, which DFT may not use (12 atoms): 11 s on 4 vCPUs (AMD EPYC).", "r²SCAN single point, 8 runs (12 atoms): from 10 s (320 k-points, light settings) to 25 s (320 k-points, spin-polarised, light settings) on 4 vCPUs (AMD EPYC), summing to 2.2 min.", "r²SCAN single point, 27 runs (spin-polarised): from 10 s (12 atoms, 320 k-points, light settings) to 51 s (24 atoms, 280 k-points) on 16 vCPUs (AMD EPYC), summing to 9.6 min.", "r²SCAN relaxation, 5 runs (spin-polarised): from 19 s (12 atoms, 320 k-points, 7 steps) to 58 s (24 atoms, 128 k-points, 6 steps) on 16 vCPUs (AMD EPYC), summing to 3.1 min.", "r²SCAN single point, 2 runs (12 atoms, 320 k-points, spin-polarised, light settings): 38 to 44 s each on 4 vCPUs (AMD EPYC).", "r²SCAN single point with band energies (24 atoms, 280 k-points, bands at 145 k-points, spin-polarised): 83 s on 16 vCPUs (AMD EPYC).", "r²SCAN single point with density of states (24 atoms, 72 k-points, 576-point k-mesh for the density of states, spin-polarised): 42 s on 16 vCPUs (AMD EPYC).", "r²SCAN+SOC single point with density of states (24 atoms, 72 k-points, 576-point k-mesh for the density of states): 2.2 min on 16 vCPUs (AMD EPYC).", "Together these used 4.8 vCPU-hours."]}}